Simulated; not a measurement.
{"formula": "EuTe", "space_group": "Fm-3m", "property": "relaxed structure and ground state", "method": {"name": "B3LYP", "program": "our DFT code", "in_general": "The crystal is relaxed with density functional theory in our DFT code, a plane-wave PAW code, using B3LYP, a hybrid functional that was fitted to molecules, with a fifth of exact exchange, with spin. DFT starts from a learned potential's guess (PET-MAD or PET-OMat) where that lies near the starting structure, and from the starting structure too where the guess goes far. A few collinear magnetic orders are tried wherever a moment survives, and the relaxation keeps the starting symmetry unless such an order lowers it. All this is at 0 K, for perfectly ordered crystals, without zero-point energy, spin–orbit coupling, a Hubbard U or long-range dispersion forces. Here r²SCAN relaxes each crystal first and searches its magnetic orders. B3LYP then relaxes it again on a coarser k-mesh, and its energy is corrected to the usual mesh by the change that r²SCAN shows between the two. In HSE06, where we tested it, that leaves an error of about 2 meV per atom in an insulator, and up to 20 in a metal. Where both functionals give a crystal no moments and a gap of over 0.15 eV, and r²SCAN shows that the coarser mesh displaces its structure, that is corrected in the same way.", "caveats": ["Spin–orbit coupling, which is left out, may narrow this gap. In our tests on 257 tellurides, pooled over methods from PBE and r²SCAN to hybrids and G₀W₀, it took 0.2 eV off the gap in the median, and up to 0.6.", "With divalent europium a hybrid's gap can depend on the code. In HSE06, on the same structures of 18 such crystals, VASP's gap was 6 to about 75% narrower than that of our DFT code, with a median of 13%. The difference was mostly about 0.2 eV, so it matters most in narrow gaps. Our DFT code is probably nearer to HSE06's own result, since its all-electron and PAW gaps agreed within 3% in three such crystals, though no independent code has confirmed that."]}, "notes": ["Eu's 4f electrons are in the valence. Functionals often place such levels poorly, and we haven't tested B3LYP on them."], "structure": {"cell": {"a": 6.737}, "sites": [["Eu", "4a", 0, 0, 0], ["Te", "4b", 0.5, 0.5, 0.5]], "relaxed_in": "B3LYP", "starting_structure": "a measured one from the Crystallography Open Database", "before_relaxation": {"space_group": "Fm-3m", "cell": {"a": 6.572}, "sites": [["Eu", "4a", 0, 0, 0], ["Te", "4b", 0.5, 0.5, 0.5]]}}, "values": {"volume_Å3_per_atom": 38.23, "density_g_per_cm3": 6.07, "formation_energy_eV_per_atom": -1.996, "band_gap_eV": 2.12, "least_direct_gap_eV": 2.37, "magnetic_order": "antiferromagnetic", "net_spin_moment_μB_per_formula_unit": 0.0, "largest_atomic_spin_moment_μB": 6.96}, "measured": ["Measured at an unlisted temperature: a = 6.572 Å (Klemm and Senff, Zeitschrift für anorganische und allgemeine Chemie, 1939; COD 1010578). Cells that old were often given in kX units, and so may be 0.2% too short. The relaxed volume is 7.7% larger."], "notes_on_the_results": {"notes": ["Relaxed EuTe: space group Fm-3m, 2 atoms in the primitive cell, 38.23 Å³ per atom, 6.07 g/cm³", "Neighbours: Eu has 6 Te at 3.37 Å [EuTe₆ octahedron]. Te has 6 Eu at 3.37 Å.", "Formation energy: −1.996 eV per atom, from distorted bcc Eu (space group Cmme, antiferromagnetic in the lowest state that our search found in B3LYP) and trigonal Te (space group P3_121).", "Magnetism: antiferromagnetic, with no net moment. Spins are opposed in half of the Eu–Eu pairs at 4.76 Å and in all at 6.74 Å. The spins form alternating (111) layers, 3.9 Å apart. The pairs that Te bridges at over 140° are Eu–Te–Eu at 6.74 Å (180°), all opposed. The moments within atomic spheres, whose radii are about 0.4 of each atom's shortest bond and so grow with it, are Eu ±6.96 μB. r²SCAN searched the magnetic orders from five collinear starts, and its best with opposed spins was then relaxed in B3LYP, as were parallel spins. In B3LYP it lies 0.5 meV per Eu below them, which is too little to rank them. In r²SCAN itself, the best order with opposed spins lies 8.5 meV per Eu above parallel spins.", "r²SCAN had relaxed the crystal to 35.31 Å³ per atom.", "Band gap (B3LYP): 2.12 eV, indirect. The least direct gap is 2.37 eV. That is in the zone of the magnetic cell, which is twice as large as the crystal's primitive cell and folds its bands. Spin–orbit coupling, which is left out, may narrow this gap. In our tests on 257 tellurides, pooled over methods from PBE and r²SCAN to hybrids and G₀W₀, it took 0.2 eV off the gap in the median, and up to 0.6. On this structure r²SCAN's gap is 0.23 eV, and its least direct gap is 0.31 eV."]}, "run_times": {"this_calculation": ["Our DFT code, r²SCAN single point, 9 runs (spin-polarised): from 3 s (2 atoms, 5×5×5 k-mesh) to 59 s (8 atoms, 256 k-points, light settings) on 4 vCPUs (Intel Xeon), summing to 3.0 min.", "Our DFT code, r²SCAN single point, 2 runs (spin-polarised): 8 s (4 atoms, 1,372 k-points) and 23 s (8 atoms, 256 k-points, light settings) on 16 vCPUs.", "Our DFT code, r²SCAN relaxation, 3 runs (2 atoms, spin-polarised): from 24 s (11×11×11 k-mesh, 4 steps) to 34 s (14×14×14 k-mesh, 3 steps) on 4 vCPUs (Intel Xeon), summing to 83 s.", "Our DFT code, r²SCAN relaxation (4 atoms, 1,372 k-points, spin-polarised, 4 steps): 22 s on 16 vCPUs (Intel Xeon).", "Our DFT code, r²SCAN+U single point, 8 runs (spin-polarised): from 4 s (2 atoms, 5×5×5 k-mesh) to 35 s (8 atoms, 64 k-points, light settings) on 4 vCPUs, summing to 88 s.", "Our DFT code, B3LYP single point, 5 runs (spin-polarised): from 18 s (4 atoms, 49 k-points) to 22 min (4 atoms, 432 k-points) on 16 vCPUs, summing to 44 min.", "Our DFT code, PBEsol+U single point, 3 runs (spin-polarised): from 2 s (2 atoms, 4×4×4 k-mesh) to 3 s (4 atoms, 25 k-points) on 4 vCPUs (Intel Xeon), summing to 7 s.", "Our DFT code, PBEsol+U search for the lowest filling of the orbitals (2 atoms, 4×4×4 k-mesh, spin-polarised, light settings): 3 s on 4 vCPUs (Intel Xeon).", "Our DFT code, B3LYP relaxation, 2 runs (spin-polarised, 5 steps): 25 min (2 atoms, 864 k-points) and 27 min (4 atoms, 432 k-points) on 16 vCPUs (Intel Xeon).", "Our DFT code, r²SCAN single point with band energies, 2 runs (4 atoms, 1,372 k-points, spin-polarised): 9 s (bands at 8 k-points) and 10 s (bands at 98 k-points) on 16 vCPUs (AMD EPYC).", "Our DFT code, B3LYP single point with band energies (4 atoms, 49 k-points, bands at 1 k-point, spin-polarised): 27 s on 16 vCPUs (AMD EPYC).", "Together these used 26 vCPU-hours."]}}